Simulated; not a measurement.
{"formula": "Hf2V3Mn", "space_group": "R-3m", "property": "plasma frequency and Fermi velocity", "method": {"name": "r²SCAN", "program": "The DFT code and BoltzTraP2 26.3.1", "known_error": "In our tests on 28 metals, its plasma frequencies missed the measured ones by 13% in the median and were mostly too high, most of all in the magnets Fe and FeSn, at 1.7 and 2.6 times the measured."}, "notes": ["BoltzTraP2 interpolated the bands from 580 irreducible k-points. The sums over the Fermi surface are at 300 K, without spin–orbit coupling. The plasma frequency is Drude's, unscreened. All electrons are taken to have one mean free path λ, which isn't calculated. Correlations that make electrons heavier are left out.", "These are the figures of the magnetic order that is given, and can change much with that order.", "The remaining notes are on the crystal's structure and ground state.", "r²SCAN can give a metal moments that are too large, or that the real one lacks, and can choose the wrong order."], "values": {"plasma_frequency_eV": 2.99, "rms_fermi_velocity_1e5_m_per_s": 2.51, "resistivity_times_mean_free_path_1e-16_ohm_m2": 16.1, "lowest_plasma_frequency_eV": 2.93, "highest_plasma_frequency_eV": 3.02, "resistivity_times_mean_free_path_along_best_axis_1e-16_ohm_m2": 15.9, "resistivity_times_mean_free_path_along_worst_axis_1e-16_ohm_m2": 16.7, "spin_polarisation_of_current_percent": -3}, "structure": {"cell": {"a": 5.21, "c": 12.416}, "sites": [["Hf", "6c", 0, 0, 0.3748], ["V", "9d", 0.5, 0, 0.5], ["Mn", "3a", 0, 0, 0]], "relaxed_in": "r²SCAN", "starting_structure": "a calculated one from the Alexandria database"}, "ground_state": {"method": "r²SCAN", "program": "dft", "energy_above_hull_meV_per_atom": 0, "magnetic_order": "ferrimagnetic"}, "notes_on_the_results": {"notes": ["The plasma frequency is 3.02 eV in the ab plane and 2.93 along c, with a root mean square of 2.99.", "The resistivity times λ is 15.9 × 10⁻¹⁶ Ω m² in the ab plane and 16.7 along c, with a harmonic mean of 16.1.", "The mean plasma frequency is 2.08 eV for the majority spin and 2.15 eV for the minority spin, which add in squares. In these sums the two spins have 0.13 and 0.75 states per eV and atom, with root-mean-square velocities of 4.49 and 1.95 × 10⁵ m/s. With one relaxation time, the current's spin polarisation is 3%, in favour of the minority spin."]}, "run_times": {"this_property": ["r²SCAN single point with band energies, 5 runs (6 atoms, 1,024 k-points, spin-polarised): from 11 s (bands at 85 k-points) to 27 s (bands at 580 k-points) on 16 vCPUs (AMD EPYC), summing to 95 s.", "BoltzTraP2, band interpolation and Boltzmann transport, 3 runs (6 atoms): from 6 s (13 bands, 85 irreducible k-points) to 8 s (13 bands, 580 irreducible k-points) on 4 vCPUs (AMD EPYC), summing to 21 s.", "Together these used 27 vCPU-minutes."]}}